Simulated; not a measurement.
{"formula": "BaYZn3GaO7", "space_group": "P6_3mc", "property": "surface energy and band edges", "of": {"face": "(1 1 -2 0)", "termination": "half a plane of Zn2O4, with BaYZnGaO3 at 1.55 Å beneath it as cut"}, "method": {"name": "r²SCAN on a slab, with HSE06 for the band edges that are marked so", "program": "dft", "known_error": "In our tests on ten faces, ionisation energies were on average 0.4 eV off in HSE06 and 0.8 in r²SCAN, and up to 1.1 and 1.7 too low (MgO), and seven faces' affinities 0.3 and 0.4 eV off on average, and up to 0.9 and 1.2; the surface energy is untested."}, "notes": ["The band edges are the crystal's own, and leave out the face's states in the gap.", "The cut leaves half of one plane on each side, and a face that ends in a whole plane can have very different values.", "The cut breaks 7.1 Ba–O (3.18 Å), 7.1 Zn–O (1.92 Å) and 3.5 Y–O (2.30 Å) bonds per nm², besides 3.5 Ba–O (3.51 Å) contacts, for the two new faces together.", "The slab is bare and stoichiometric. A learned potential (PET-OMat) chose its cut and starting positions, from which r²SCAN relaxed it, with its middle held. A reconstruction may have been missed.", "The remaining notes are on the crystal's structure and ground state.", "The gap in r²SCAN is typically 20 to 30% too narrow, by our tests."], "structure": {"cell": {"a": 6.336, "c": 10.304}, "sites": [["Ba", "2b", "1/3", "2/3", 0], ["Y", "2b", "1/3", "2/3", 0.3488], ["Zn", "6c", 0.1708, 0.8292, 0.6643], ["Ga", "2a", 0, 0, 0.4137], ["O", "2a", 0, 0, 0.2326], ["O", "6c", 0.1588, 0.8412, 0.4719], ["O", "6c", 0.4929, 0.5071, 0.2144]], "relaxed_in": "r²SCAN", "starting_structure": "a calculated one from the Materials Project", "slab": {"atoms": 156, "thickness_A": 19.0, "surface_cell": {"a": 10.3, "b": 10.97, "gamma": 90.0}}}, "values": {"surface_energy_J_per_m2": 1.22, "ionisation_energy_eV": 6.16, "electron_affinity_eV": 3.3, "ionisation_energy_hse06_eV": 6.94, "electron_affinity_hse06_eV": 2.91, "gap_at_face_eV": 2.55, "filled_surface_states_above_valence_top_eV": 0.31, "tensile_surface_stress_averaged_over_directions_N_per_m": 0.2, "outer_atoms_move_out_from_slab_middle_A": {"O": {"least": -0.31, "greatest": -0.19}, "Zn": -0.29}}, "ground_state": {"method": "r²SCAN", "program": "dft", "energy_above_hull_meV_per_atom": 0, "magnetic_order": "none"}, "run_times": {"this_property": ["The learned potential PET-OMat, first guess at the structure, which DFT may not use (26 atoms): 9 s on 4 vCPUs (Intel Xeon).", "The learned potential PET-OMat, screening and relaxations of candidate slabs, 6 runs: from 3.7 min (at most 128 atoms, 1 face) to 14 min (at most 128 atoms, 9 faces) on 16 vCPUs (AMD EPYC), summing to 41 min.", "r²SCAN single point, 18 runs: from 23 s (52 atoms, 8 k-points, cell with vacuum) to 15 min (130 atoms, 45 k-points, cell with vacuum) on 16 vCPUs (AMD EPYC), summing to 58 min.", "r²SCAN single point, 6 runs: from 13 s (26 atoms, 48 k-points) to 52 s (26 atoms, 56 k-points) on 4 vCPUs (AMD EPYC), summing to 3.3 min.", "r²SCAN relaxation in a fixed cell, 4 runs (cell with vacuum): from 21 s (52 atoms, 6 k-points, 6 steps) to 2.6 min (156 atoms, 4 k-points, 9 steps) on 16 vCPUs (AMD EPYC), summing to 4.9 min.", "r²SCAN single point with band energies, 2 runs (cell with vacuum): 83 s (78 atoms, 8 k-points, bands at 14 k-points) and 3.7 min (156 atoms, 4 k-points, bands at 12 k-points) on 16 vCPUs (AMD EPYC).", "r²SCAN single point with band energies, 2 runs (26 atoms, bands at 1 k-point): 16 s (32 k-points) and 18 s (48 k-points) on 4 vCPUs (AMD EPYC).", "HSE06 single point (26 atoms, 48 k-points): 39 s on 16 vCPUs (AMD EPYC).", "HSE06 single point, 2 runs (4 k-points, cell with vacuum): 56 s (52 atoms) and 4.8 min (104 atoms) on 16 vCPUs (AMD EPYC).", "Together these used 31 vCPU-hours.", "These runs were for 7 cuts of its faces together."]}}